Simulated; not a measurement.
{"formula": "Ba2Cu2USe5", "space_group": "C2/m", "property": "electric field gradients and quadrupole couplings", "method": {"name": "r²SCAN+rVV10", "program": "dft", "known_error": "In our tests on 74 crystals, none a known magnet or with a U, 83 quadrupole couplings lay typically 10% from the measured ones, but small ones can be far off, and in four salts with nearly degenerate d orbitals Fe's Mössbauer splittings were mostly 1.6 to 3 times too large."}, "notes": ["The gradients are for atoms at rest. Vzz is the tensor's principal value of largest size. A coupling is the size of eQVzz/h, for the isotope's tabulated quadrupole moment Q (Stone, IAEA, INDC(NDS)-0833, 2021). A site's number counts its element's sites in the structure's order.", "Spin–orbit coupling is left out, which can move the gradients at and beside U. In our tests it moved some heavy elements' by next to nothing, and Bi's in Bi₂Se₃ by over half.", "The gradients are those of the magnetic state, whose order, uneven filling of the orbitals or slight distortion can give a site a gradient or an asymmetry that the structure's symmetry forbids. Where it makes a site's atoms differ, the largest is given. An NQR line leaves out the hyperfine field of that order, which would split it.", "The remaining notes are on the crystal's structure and ground state.", "A partly filled 5f shell has several states in r²SCAN, and a calculation can end in one that is up to 0.1 eV per atom above the lowest, with another gap and another ranking of the magnetic orders.", "The ground state's moments on uranium are the spins alone, without the orbital moments that spin–orbit coupling brings. The real moments on uranium, and their order, may be quite different, or they may vanish.", "r²SCAN puts the filled 5f levels of uranium too high and the empty ones too low, so the real gap may be much wider than r²SCAN's.", "r²SCAN+rVV10 can choose the wrong magnetic order, or give one to a crystal that really has none."], "caution": "The crystal's structure or ground state is in some doubt; see the notes after the results.", "structure": {"cell": {"a": 14.038, "b": 4.226, "c": 9.679, "beta": 115.99}, "sites": [["Ba", "4i", 0.1753, 0, 0.7003], ["Cu", "4i", 0.4478, 0, 0.708], ["U", "2a", 0, 0, 0], ["Se", "2d", 0, 0.5, 0.5], ["Se", "4i", 0.1474, 0, 0.3107], ["Se", "4i", 0.3833, 0, 0.0624]], "relaxed_in": "r²SCAN+rVV10", "starting_structure": "a calculated one from the Materials Project"}, "values": {"sites": {"Ba": {"Vzz_1e21_V_per_m2": 5.38, "asymmetry": 0.67, "isotope": "137Ba", "quadrupole_coupling_size_MHz": 30.7, "highest_NQR_line_MHz": 16.5}, "Cu": {"Vzz_1e21_V_per_m2": 1.82, "asymmetry": 0.24, "Vzz_axis": "towards a neighbouring Se", "isotope": "63Cu", "quadrupole_coupling_size_MHz": 9.7, "highest_NQR_line_MHz": 4.9}, "U": {"Vzz_1e21_V_per_m2": null}, "Se1": {"Vzz_1e21_V_per_m2": 15.8, "asymmetry": 0.31}, "Se2": {"Vzz_1e21_V_per_m2": 10.3, "asymmetry": 0.68}, "Se3": {"Vzz_1e21_V_per_m2": 8.75, "asymmetry": 0.01}}}, "ground_state": {"method": "r²SCAN+rVV10", "program": "dft", "energy_above_hull_meV_per_atom": 0, "magnetic_order": "ferromagnetic", "kind_of_order_is_decided_in_this_method": false}, "notes_on_the_results": {"notes": ["In 10²¹ V/m², Vzz comes out as +7.54 (asymmetry 0.40) at U. That isn't given as a value, since the f shell may be partly filled, and this calculation can't be relied on for which of its orbitals are filled.", "By Löwdin's projections, Cu's d orbitals hold 9.78 electrons, and dxy + dx²−y² − (dxz + dyz)/2 − dz² is +0.02, with z along the axis of Vzz. These counts move charge from anions to cations, so they compare only between sites with like neighbours, and to about 0.03 electron. A positive imbalance makes Vzz more positive, but uneven p orbitals, which aren't counted, often outweigh it.", "The remaining notes are on the crystal's structure and ground state.", "The magnetic order is undecided, since the states that were compared may fill their orbitals differently."]}, "run_times": {"this_property": ["r²SCAN+rVV10 single point with electric field gradients (10 atoms, 144 k-points, spin-polarised): 3.2 min on 16 vCPUs (AMD EPYC).", "r²SCAN+rVV10 single point (10 atoms, 144 k-points, spin-polarised): 3.2 min on 16 vCPUs (AMD EPYC).", "Together these used 1.7 vCPU-hours."]}}